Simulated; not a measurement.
{"formula": "Pd3PtBi4", "space_group": "Cm", "property": "plasma frequency and Fermi velocity", "method": {"name": "r²SCAN", "program": "The DFT code and BoltzTraP2 26.3.1", "known_error": "In our tests on 28 metals, its plasma frequencies missed the measured ones by 13% in the median and were mostly too high, most of all in the magnets Fe and FeSn, at 1.7 and 2.6 times the measured."}, "notes": ["BoltzTraP2 interpolated the bands from 2741 irreducible k-points. The sums over the Fermi surface are at 300 K, without spin–orbit coupling. The plasma frequency is Drude's, unscreened. All electrons are taken to have one mean free path λ, which isn't calculated. Correlations that make electrons heavier are left out."], "structure": {"cell": {"a": 7.357, "b": 8.67, "c": 5.67, "beta": 107.88}, "sites": [["Pd", "2a", 0, 0, 0], ["Pd", "4b", 0.05, 0.2537, 0.3453], ["Pt", "2a", 0.4101, 0, 0.0054], ["Bi", "2a", 0.3155, 0, 0.4678], ["Bi", "2a", 0.8351, 0, 0.4625], ["Bi", "4b", 0.1844, 0.2744, 0.8953]], "relaxed_in": "r²SCAN", "starting_structure": "a calculated one, made by putting other elements into a structure from the Materials Project or the Crystallography Open Database and relaxing it with the learned potential PET-OMat"}, "values": {"plasma_frequency_eV": 4.9, "rms_fermi_velocity_1e5_m_per_s": 6.92, "resistivity_times_mean_free_path_1e-16_ohm_m2": 15.1, "lowest_plasma_frequency_eV": 4.46, "highest_plasma_frequency_eV": 5.22, "resistivity_times_mean_free_path_along_best_axis_1e-16_ohm_m2": 13.5, "resistivity_times_mean_free_path_along_worst_axis_1e-16_ohm_m2": 17.7}, "ground_state": {"method": "r²SCAN", "program": "dft", "energy_above_hull_meV_per_atom": 61, "magnetic_order": "none"}, "notes_on_the_results": {"notes": ["The plasma frequency is 5.22 eV along [10−1], 4.99 along b and 4.46 at 16° from [101], with a root mean square of 4.90. On their own k-mesh, these sums have 0.41 states per eV and atom at the Fermi level.", "The resistivity times λ is 13.5 × 10⁻¹⁶ Ω m² at 2° from [10−1], 14.6 along b and 17.7 at 18° from [101], with a harmonic mean of 15.1."]}, "run_times": {"this_property": ["r²SCAN single point with band energies, 8 runs (8 atoms, 270 k-points): from 14 s (bands at 125 k-points) to 58 s (bands at 1,371 k-points) on 16 vCPUs (AMD EPYC), summing to 4.3 min.", "BoltzTraP2, band interpolation and Boltzmann transport, 4 runs (8 atoms, 5 bands): from 7 s (125 irreducible k-points) to 49 s (2,741 irreducible k-points) on 4 vCPUs (AMD EPYC), summing to 74 s.", "Together these used 74 vCPU-minutes."]}}